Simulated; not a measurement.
{"formula": "Fe2BiO", "space_group": "I4_1/amd", "property": "band gap", "method": {"name": "HSE06, without phonons or spin–orbit coupling", "program": "dft", "known_error": "In our tests HSE06 left no gap in two magnets that are measured to have one of about 1 eV or more."}, "notes": ["The calculation keeps the crystal's symmetry, so it could miss a gap that needs orbitals or charges to order, or atoms to pair.", "The remaining notes are on the crystal's structure and ground state.", "r²SCAN can give a metal moments that are too large, or that the real one lacks, and can choose the wrong order."], "caution": "Some of these results are doubtful; see the notes after them.", "structure": {"origin_choice": 2, "cell": {"a": 4.951, "c": 11.571}, "sites": [["Fe", "8c", 0, 0, 0], ["Bi", "4b", 0, 0.25, 0.375], ["O", "4a", 0, 0.75, 0.125]], "relaxed_in": "r²SCAN", "starting_structure": "a calculated one from the Alexandria database"}, "values": {"band_gap_eV": 0.0}, "ground_state": {"method": "r²SCAN", "program": "dft", "energy_above_hull_meV_per_atom": 403, "band_gap_eV": 0.0, "band_gap_with_spin_orbit_eV": 0.0, "magnetic_order": "antiferromagnetic"}, "notes_on_the_results": {"notes": ["HSE06's state is the lower of two that were found with the d or f orbitals filled differently, by 36 meV per atom."]}, "run_times": {"this_property": ["HSE06 single point with band energies, 2 runs (8 atoms, 147 k-points, spin-polarised): 6.5 min (bands at 10 k-points) and 10 min (bands at 12 k-points) on 16 vCPUs (AMD EPYC).", "PBEsol+U single point, 2 runs (8 atoms, 16 k-points, spin-polarised): 5 s each on 4 vCPUs.", "PBEsol+U search for the lowest filling of the orbitals (8 atoms, 16 k-points, spin-polarised, light settings): 54 s on 4 vCPUs (AMD EPYC 9R45).", "Together these used 4.6 vCPU-hours."]}}